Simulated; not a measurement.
{"formula": "Ti4Nb3Rh", "space_group": "Pmmm", "property": "electric field gradients and quadrupole couplings", "method": {"name": "r²SCAN", "program": "dft", "known_error": "In our tests on 74 crystals, none a known magnet or with a U, 83 quadrupole couplings lay typically 10% from the measured ones, but small ones can be far off, and in four salts with nearly degenerate d orbitals Fe's Mössbauer splittings were mostly 1.6 to 3 times too large."}, "notes": ["The gradients are for atoms at rest. Vzz is the tensor's principal value of largest size. A coupling is the size of eQVzz/h, for the isotope's tabulated quadrupole moment Q (Stone, IAEA, INDC(NDS)-0833, 2021). A site's number counts its element's sites in the structure's order.", "The gradients are those of the magnetic state, whose order, uneven filling of the orbitals or slight distortion can give a site a gradient or an asymmetry that the structure's symmetry forbids. Where it makes a site's atoms differ, the largest is given. An NQR line leaves out the hyperfine field of that order, which would split it.", "The remaining notes are on the crystal's structure and ground state.", "r²SCAN can give a metal moments that are too large, or that the real one lacks, and can choose the wrong order."], "caution": "Some of these results are doubtful; see the notes after them.", "values": {"sites": {"Ti1": {"Vzz_1e21_V_per_m2": 1.2, "asymmetry": 0.75, "isotope": "49Ti", "quadrupole_coupling_size_MHz": 7.19, "highest_NQR_line_MHz": 1.45}, "Ti2": {"Vzz_1e21_V_per_m2": 0.73, "asymmetry": 0.13, "isotope": "49Ti", "quadrupole_coupling_size_MHz": 4.36, "highest_NQR_line_MHz": 0.934}, "Ti3": {"Vzz_1e21_V_per_m2": 0.81, "asymmetry": 0.26, "isotope": "49Ti", "quadrupole_coupling_size_MHz": 4.82, "highest_NQR_line_MHz": 1.03}, "Nb1": {"Vzz_1e21_V_per_m2": -7.0, "asymmetry": 0.24, "Vzz_axis": "along c", "isotope": "93Nb", "quadrupole_coupling_size_MHz": 54.2, "highest_NQR_line_MHz": 8.98}, "Nb2": {"Vzz_1e21_V_per_m2": 2.52, "asymmetry": 0.44, "Vzz_axis": "along b", "isotope": "93Nb", "quadrupole_coupling_size_MHz": 19.5, "highest_NQR_line_MHz": 3.2}, "Rh": {"Vzz_1e21_V_per_m2": 7.89, "asymmetry": 0.65}}}, "structure": {"cell": {"a": 3.161, "b": 4.538, "c": 9.267}, "sites": [["Ti", "1a", 0, 0, 0], ["Ti", "1c", 0, 0, 0.5], ["Ti", "2r", 0, 0.5, 0.2677], ["Nb", "1f", 0.5, 0.5, 0], ["Nb", "2s", 0.5, 0, 0.2509], ["Rh", "1h", 0.5, 0.5, 0.5]], "relaxed_in": "r²SCAN", "starting_structure": "a calculated one from the Alexandria database"}, "ground_state": {"method": "r²SCAN", "program": "dft", "energy_above_hull_meV_per_atom": 79, "magnetic_order": "antiferromagnetic"}, "notes_on_the_results": {"notes": ["By Löwdin's projections, Nb1's d orbitals hold 4.50 electrons, and dxy + dx²−y² − (dxz + dyz)/2 − dz² is +0.09, with z along the axis of Vzz; Nb2's d orbitals hold 4.62 electrons, and dxy + dx²−y² − (dxz + dyz)/2 − dz² is −0.03, with z along the axis of Vzz. These counts move charge from anions to cations, so they compare only between sites with like neighbours, and to about 0.03 electron. A positive imbalance makes Vzz more positive, but uneven p orbitals, which aren't counted, often outweigh it.", "At Ti1, Ti2, Ti3 and Rh, a coarser mesh of k-points may change the gradient by up to a quarter, or by 0.04 × 10²¹ V/m² where it is small."]}, "run_times": {"this_property": ["r²SCAN single point with electric field gradients, 2 runs (16 atoms, spin-polarised): 44 s (320 k-points) and 74 s (700 k-points) on 16 vCPUs (AMD EPYC).", "r²SCAN single point (16 atoms, 320 k-points, spin-polarised): 47 s on 16 vCPUs (AMD EPYC).", "Together these used 44 vCPU-minutes."]}}